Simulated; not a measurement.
{"formula": "KHTeOF4", "space_group": "P2_1", "property": "surface energy and band edges", "of": {"face": "(0 0 1)", "termination": "F, with TeF at 0.99 Å beneath it as cut"}, "method": {"name": "r²SCAN on a slab, with HSE06 for the band edges that are marked so", "program": "dft", "known_error": "In our tests on ten faces, ionisation energies were on average 0.4 eV off in HSE06 and 0.8 in r²SCAN, and up to 1.1 and 1.7 too low (MgO), and seven faces' affinities 0.3 and 0.4 eV off on average, and up to 0.9 and 1.2; the surface energy is untested."}, "notes": ["The cut breaks 5.9 K–F (2.82 Å) bonds per nm², for the two new faces together.", "The slab is bare and stoichiometric. A learned potential (PET-OMat) chose its cut and starting positions, from which r²SCAN relaxed it, with its middle held. A reconstruction may have been missed.", "The values leave out spin–orbit coupling.", "The remaining notes are on the crystal's structure and ground state.", "The gap of a halide in r²SCAN is typically 25 to 35% too narrow, by our tests."], "caution": "Some of these results are doubtful; see the notes after them.", "values": {"surface_energy_J_per_m2": 0.11, "ionisation_energy_eV": 7.69, "electron_affinity_eV": 1.86, "ionisation_energy_hse06_eV": 8.34, "electron_affinity_hse06_eV": 1.57, "gap_at_face_eV": 5.83, "tensile_surface_stress_averaged_over_directions_N_per_m": 0.3, "outer_atoms_move_out_from_slab_middle_A": {"F": -0.11}}, "structure": {"cell": {"a": 4.965, "b": 6.824, "c": 7.575, "beta": 105.94}, "sites": [["K", "2a", 0.1686, 0, 0.2911], ["H", "2a", 0.25, 0.4582, 0.3713], ["Te", "2a", 0.4436, 0.9358, 0.8294], ["O", "2a", 0.4304, 0.393, 0.3844], ["F", "2a", 0.0866, 0.0158, 0.6321], ["F", "2a", 0.1722, 0.3418, 0.0387], ["F", "2a", 0.3389, 0.6509, 0.7809], ["F", "2a", 0.4009, 0.7038, 0.179]], "relaxed_in": "r²SCAN", "starting_structure": "a calculated one from the Materials Project", "slab": {"atoms": 48, "thickness_A": 21.8, "surface_cell": {"a": 4.96, "b": 6.82, "gamma": 90.0}}}, "ground_state": {"method": "r²SCAN", "program": "dft", "energy_above_hull_meV_per_atom": 0, "magnetic_order": "none"}, "notes_on_the_results": {"notes": ["The face is weakly bound and r²SCAN lacks long-range dispersion forces, so its surface energy may be too low.", "Another cut of this face gives 0.17 J/m².", "The remaining notes are on the crystal's structure and ground state.", "The crystal's relaxation moved far from the starting structure."]}, "run_times": {"this_property": ["The learned potential PET-OMat, first guess at the structure, which DFT may not use (16 atoms): 17 s on 4 vCPUs (AMD EPYC).", "The learned potential PET-OMat, screening and relaxations of candidate slabs, 3 runs (at most 128 atoms): from 2.9 min (1 face) to 10 min (14 faces) on 16 vCPUs (AMD EPYC), summing to 16 min.", "r²SCAN relaxation in a fixed cell, 9 runs (cell with vacuum): from 20 s (32 atoms, 12 k-points, 6 steps) to 86 s (80 atoms, 9 k-points, 11 steps) on 16 vCPUs (AMD EPYC), summing to 6.8 min.", "r²SCAN single point, 8 runs (cell with vacuum): from 12 s (32 atoms, 15 k-points) to 30 s (80 atoms, 9 k-points) on 16 vCPUs (AMD EPYC), summing to 2.8 min.", "r²SCAN single point, 8 runs: from 14 s (16 atoms, 54 k-points) to 42 s (48 atoms, 4 k-points, cell with vacuum) on 4 vCPUs (AMD EPYC), summing to 3.4 min.", "r²SCAN single point with band energies, 4 runs (cell with vacuum): from 38 s (48 atoms, 15 k-points, bands at 22 k-points) to 76 s (80 atoms, 9 k-points, bands at 16 k-points) on 16 vCPUs (AMD EPYC), summing to 3.8 min.", "r²SCAN single point with band energies, 2 runs (16 atoms, bands at 1 k-point): 9 s (24 k-points) and 13 s (36 k-points) on 4 vCPUs (AMD EPYC).", "HSE06 single point with band energies (16 atoms, 24 k-points, bands at 5 k-points): 20 s on 16 vCPUs (AMD EPYC).", "HSE06 single point, 4 runs (cell with vacuum): from 33 s (32 atoms, 6 k-points) to 52 s (48 atoms, 4 k-points) on 16 vCPUs (AMD EPYC), summing to 2.8 min.", "Together these used 9.1 vCPU-hours.", "These runs were for 5 cuts of its faces together."]}}